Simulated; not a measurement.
{"formula": "YCu9Ga2", "space_group": "I4_1/amd", "property": "orbital make-up of the electronic states", "method": {"name": "r²SCAN, with Löwdin's projections of the states", "program": "our DFT code", "known_error": "In our tests on 61 crystals, our DFT code and VASP agreed within 0.05 eV on a centre and 1 point on a share nine times in ten, but another choice of orbitals often changes a share by 10 to 60% of itself, and typically moves a centre by 0.1 eV, or by 0.3 for an early metal's d and 0.7 for a metal's p."}, "notes": ["Our DFT code projects the states on free atoms' orbitals, made orthogonal by Löwdin's method, and our own script averages over energy, so counts and shares are approximate.", "A shell's centre is the mean energy of the middle 80% of its filled states, over all its element's atoms, and its marks are the means around their 10% and 90% points. Its count includes its share of the bonds, so a formally empty shell has one too.", "Energies are from the Fermi level, and states are counted down to −12 eV, or −17 for Y 4d, Ga 4s and Ga 4p. A shell may have gaps between its marks, so its centre is a mean and needn't be a level. Weight in a distant band can pull a mark far out, and the centre too.", "Densities of states are of both spins, and are converged to about 5%, except beside narrow peaks and in dips. Those at the Fermi level are averaged over about 0.1 eV, so beside a steep edge they take in its tail.", "The rest of the states lies in shells that aren't named, such as most elements' outer s, or in no orbital, as between the atoms. Most metals' empty p shells aren't projected on, so their neighbours' counts and shares take in part of that weight.", "The d shell of Y is wide enough to take in part of the neighbours' states, so its weight in the filled states and at the Fermi level can be too high."], "structure": {"origin_choice": 2, "cell": {"a": 9.985, "c": 6.544}, "sites": [["Y", "4a", 0, 0.75, 0.125], ["Cu", "4b", 0, 0.25, 0.375], ["Cu", "32i", 0.1223, 0.0415, 0.1802], ["Ga", "8d", 0, 0, 0.5]], "relaxed_in": "r²SCAN", "starting_structure": "a calculated one from the Alexandria database"}, "values": {"filled_shells": {"Y 4d": {"electrons_per_atom": 2.1, "centre_eV": -2.58, "lower_mark_eV": -5.9, "upper_mark_eV": -0.2}, "Cu 3d": {"electrons_per_atom": 9.7, "centre_eV": -3.25, "lower_mark_eV": -4.5, "upper_mark_eV": -2.1}, "Ga 4s": {"electrons_per_atom": 1.4, "centre_eV": -7.2, "lower_mark_eV": -9.8, "upper_mark_eV": -1.5}, "Ga 4p": {"electrons_per_atom": 2.9, "centre_eV": -3.75, "lower_mark_eV": -6.9, "upper_mark_eV": -0.5}}, "states_at_the_fermi_level_per_eV_per_atom": 0.45, "mean_states_per_eV_per_atom_in_ranges_from_the_fermi_level": {"−1.5 to 0 eV": 0.39, "−0.3 to 0 eV": 0.39, "0 to 0.3 eV": 0.53, "0 to 1.5 eV": 0.32}, "shares_at_the_fermi_level_percent": {"Ga 4p": 25, "Cu 3d": 22, "Y 4d": 21, "Ga 4s": 3, "the rest": 29}, "states_at_the_fermi_level_per_eV_per_atom_of_its_element": {"Y 4d": 1.12, "Cu 3d": 0.13, "Ga 4s": 0.076, "Ga 4p": 0.67}}, "ground_state": {"method": "r²SCAN", "program": "our DFT code", "energy_above_hull_meV_per_atom": 35, "magnetic_order": "none"}, "notes_on_the_results": {"notes": ["Within 1.5 eV of the Fermi level the density of states, per eV and atom and averaged over about 0.1 eV, is highest (0.54) at +0.15 eV. Within 1.5 eV of the Fermi level it is lowest (0.15) at +1.45 eV."]}, "run_times": {"this_property": ["Our DFT code, r²SCAN single point with density of states (24 atoms, 7×7×7 k-mesh, 12×12×12 k-mesh for the density of states): 3.8 min on 16 vCPUs (Intel Xeon)."]}}